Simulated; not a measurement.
{"step": "BOC(CH3)(CHC(CH3)(O))* → acac* + B*", "abbreviations": {"acac": "acetylacetonate, C5H7O2"}, "face": "Ir(211)", "about": "Part of a network of reactions for the thermal atomic layer deposition of Ir on itself. The slab was cut from the crystal at rev-vdW-DF2's lattice (a = 3.859 Å), and is 8.5 Å thick, with its lowest 50% of atoms held. It has (111) terraces three atoms wide, between (100) steps. In rev-vdW-DF2's tests of this slab with Cl, CO and an adatom, a finer k-mesh than the energies' moved an energy of adsorption by up to 0.008 eV (0.4%), a wider cell (where the site was the same) by 0.009 eV (0.5%), and more held layers by 0.02 eV (1.2%), where the percentages are of those energies' mean size.", "method": "Plane-wave PAW DFT in our DFT code. rev-vdW-DF2 made the structures and vibrations, from starts that learned potentials proposed, and r²SCAN+rVV10, optB88-vdW and RPBE are single points on those structures. optB88-vdW is close kin to rev-vdW-DF2, so their agreement shows little, and RPBE has no dispersion, so it binds large fragments too weakly. A star marks what is adsorbed. Each fragment is alone in its cell on a clean face, where a film that grows is crowded and rough. Energies are electronic, with no zero-point energy unless they say so. The slab is Ir72, with its lowest 36 atoms held, in a cell of 1.09 nm² by 27.5 Å, with a dipole correction. Its k-mesh is 2×2 shifted for structures and 3×3 shifted for energies, which are extrapolated from a Gaussian smearing of 0.2 eV. Each energy had a search for lower electronic states. rev-vdW-DF2's also tested for a magnet, and the other methods have spin only where it found one. Wavenumbers are with the slab held still, so by the reduced mass the stretch of a bond to one of its atoms is too low, by up to about half where that atom is much the lighter. Reactants and products are each at their lowest found, and apart, from runs that aren't among those timed here. Atoms count as bonded within 1.22 times the sum of their covalent radii plus 0.1 Å, and hollows of different stacking aren't told apart.", "search": "The learned potential PET-MAD began 18 scans and 40 guesses with the bonds half made, and refined the lowest, which it also tried at 24 other places. Another learned potential climbed from 32 copies of the lowest tops. DFT tried 3 of the lowest paths, and a lower one may exist. Moves between sites and conformers are taken to be faster than the step. One calculator jumped between all these structures, which is the likely cause of any warning on its trajectory's energy.", "known_errors": ["Against 15 barriers of small molecules on Ru, Rh, Ir and NiAl, derived from measurements (three are those of functionals that match molecular beams, one of them RPBE), the mean absolute error was 0.41 eV (46% of the mean size) in rev-vdW-DF2, 0.50 (55%) in r²SCAN+rVV10, 0.35 (39%) in optB88-vdW and 0.16 (18%) in RPBE. On average rev-vdW-DF2 put the 7 from the gas 0.56 eV (77%) too low, the 5 splittings on the surface 0.29 eV (31%) too low and the 3 recombinations 0.28 eV (22%) too high. In rev-vdW-DF2, 29 differences between them of over 0.2 eV (0.87 on average) were 58% off, and 86% had the right sign. So rev-vdW-DF2 missed our pass mark (0.2 eV and 25%, with differences under 50% off and 85% right in sign). RPBE met it. Trends between faces are barely tested. No measured case had a halogen, a precursor or a large ligand, or was on Mo or a silicide.", "A random 162 steps were searched again on PET-MAD alone, about three times as hard and from another seed. In rev-vdW-DF2 its top was over 0.1 eV lower (about 14% of a typical barrier) in 24, and that much higher in 11. Only 10 of the lower ones were converged saddles that lead to the products, and those were at most 0.5 eV lower.", "As a test of the program alone, VASP made r²SCAN+rVV10 single points on the same structures for 1099 steps of smaller fragments without spin. Its barriers differed from our DFT code's by a mean 0.004 eV (0.6% of their mean size), and by at most 0.03."], "outcome": "The top is a saddle that was converged on DFT's forces, with a negative curvature along its mode. DFT relaxations from its two sides gave the structures before and after it. Those could stop at 0.05 eV/Å, so either may be a shelf and no true minimum.", "top_above_the_reactants_eV": {"rev-vdW-DF2": 1.14, "r²SCAN+rVV10": 1.14, "optB88-vdW": 1.13, "RPBE": 1.03, "range": "0.11 eV, 10% of their mean size (0.01 eV without RPBE)"}, "reaction_energy_eV": {"rev-vdW-DF2": 0.17, "r²SCAN+rVV10": 0.06, "optB88-vdW": 0.21, "RPBE": 0.11, "range": "0.15 eV, 109% of their mean size (0.15 eV without RPBE)", "signs": "agree"}, "rates": {"about": "By transition-state theory, at kT/h over the highest in free energy of the top and the two sides, with no tunnelling, diffusion or count of equivalent paths. Where two fragments meet, a constant is per site, and is to be multiplied by both coverages. The adsorbate's atoms vibrate harmonically on a rigid slab, with imaginary modes and those under 50 cm⁻¹ raised to that, which understates the entropy of what is loosely bound.", "°C": [200, 300, 400], "forward": {"rev-vdW-DF2_zero_point_change_to_the_top_eV": -0.04, "rev-vdW-DF2_prefactor_over_the_top_at_300_°C_per_s": "1.2e+13", "log10_rate_constant_per_s": {"rev-vdW-DF2": [1.3, 3.4, 4.9], "r²SCAN+rVV10": [1.3, 3.4, 4.9], "optB88-vdW": [1.4, 3.5, 4.9], "RPBE": [2.4, 4.3, 5.7], "range": [1.1, 0.9, 0.8], "range_without_RPBE": [0.1, 0.1, 0.0]}}, "backward": {"rev-vdW-DF2_zero_point_change_to_the_top_eV": -0.01, "rev-vdW-DF2_prefactor_over_the_top_at_300_°C_per_s": "7.8e+12", "log10_rate_constant_per_s": {"rev-vdW-DF2": [2.7, 4.5, 5.8], "r²SCAN+rVV10": [1.5, 3.5, 4.9], "optB88-vdW": [3.1, 4.8, 6.1], "RPBE": [3.1, 4.8, 6.0], "range": [1.6, 1.3, 1.2], "range_without_RPBE": [1.6, 1.3, 1.2]}}}, "in_rev-vdW-DF2": {"apart": {"BOC(CH3)(CHC(CH3)(O))*": "B to 4 Ir; C to 1 Ir (×2); O to 1 Ir", "B*": "B to 4 Ir", "acac*": "C to 1 Ir (×2); O to 1 Ir (×2)"}, "along_the_path": {"before": {"eV_against_the_top_on_the_structures_mesh": -0.71, "parting_B1–O2_Å": 1.5, "bonded": "B to 4 Ir; C to 1 Ir (×2); O to 1 Ir"}, "top": {"eV_against_the_top_on_the_structures_mesh": 0.0, "parting_B1–O2_Å": 2.34, "bonded": "B to 4 Ir; C to 1 Ir (×2); O to 1 Ir"}, "after": {"eV_against_the_top_on_the_structures_mesh": -0.66, "parting_B1–O2_Å": 3.21, "bonded": "B to 5 Ir; O to 1 Ir (×2); C to 1 Ir (×2)"}}, "at_the_top": {"bonds_to_the_slab_Å": {"B1–Ir(s)": [2.08, 2.08, 2.14, 2.15], "C8–Ir(s)": [2.14], "C10–Ir(s)": [2.35], "O15–Ir(s)": [2.0]}, "own_bonds_Å": {"O2–C3": 1.24, "C3–C4": 1.5, "C3–C8": 1.49, "C8–C10": 1.46, "C10–C11": 1.5, "C10–O15": 1.34}, "bader_charge_e": -0.07, "bader_charges_e": {"B1": 0.36, "O2": -1.09, "C3": 0.92, "C4": -0.0, "C8": -0.13, "C10": 0.56, "C11": 0.02, "O15": -0.99}, "work_function_eV": {"clean": 5.53, "with_it": 4.64}, "d_band_centre_of_the_bonded_atoms_when_clean_eV": -2.03, "largest_move_of_a_slab_atom_Å": 0.16, "wavenumbers_cm-1": "67i 41 74 87 127 146 171 189 231 277 326 361 391 442 467 487 565 587 588 624 779 881 929 944 985 993 997 1130 1199 1241 1305 1333 1343 1407 1412 1416 1419 1593 2920 2941 2983 2997 3033 3065 3081", "structure_Å": "B1 0.00 0.00 0.09; O2 -0.26 0.24 2.40; C3 -0.46 -0.89 2.87; C4 -1.30 -1.07 4.11; H5 -1.64 -0.10 4.48; H6 -0.73 -1.61 4.88; H7 -2.17 -1.70 3.85; C8 0.11 -2.14 2.27; H9 -0.32 -3.07 2.66; C10 1.54 -2.18 2.01; C11 2.48 -1.04 2.27; H12 2.84 -1.15 3.31; H13 2.02 -0.06 2.15; H14 3.36 -1.12 1.61; O15 2.15 -3.38 2.00; Ir(s) -0.58 1.44 -1.30; Ir(s) 1.57 -0.31 -1.34; Ir(s) 0.12 -2.08 0.13; Ir(s) -2.11 -0.38 0.02; Ir(s) 2.17 -3.88 0.06"}}, "run_times": ["a search for a fragment's poses with the learned potential PET-MAD (87 atoms): 890 s on 16 vCPUs (Intel Xeon).", "a search for a step's saddles with the learned potential PET-MAD (87 atoms): 1,506 s on 16 vCPUs (AMD EPYC).", "rev-vdW-DF2 search for a saddle and its ends in our DFT code, with the learned potential PET-MAD choosing the steps (87 atoms): 2,329 s on 16 vCPUs (Intel Xeon).", "rev-vdW-DF2 relaxation of a slab in our DFT code (72 atoms): 37 s on 16 vCPUs (AMD EPYC).", "rev-vdW-DF2 single point on a slab in our DFT code, with a search for lower electronic states, 3 runs (72 to 87 atoms): 43 to 546 s each on 16 vCPUs (AMD EPYC).", "r²SCAN+rVV10 single point on a slab in our DFT code, with a search for lower electronic states, 2 runs (72 to 87 atoms): 302 to 354 s each on 16 vCPUs (AMD EPYC, Intel Xeon).", "optB88-vdW single point on a slab in our DFT code, with a search for lower electronic states, 2 runs (72 to 87 atoms): 76 to 108 s each on 16 vCPUs (AMD EPYC).", "RPBE single point on a slab in our DFT code, with a search for lower electronic states, 2 runs (72 to 87 atoms): 53 to 62 s each on 16 vCPUs (AMD EPYC).", "searches for saddles and their ends with a learned potential, and not DFT (87 atoms): 28 s on one shared H100.", "rev-vdW-DF2 force constants of an adsorbate by finite differences in our DFT code, 3 runs (87 atoms): 667 to 912 s each on 16 vCPUs (AMD EPYC, Intel Xeon)."]}